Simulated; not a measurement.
{"formula": "CaIn", "space_group": "Pm-3m", "property": "Raman spectrum", "method": {"name": "harmonic modes at Γ, from force constants by perturbation theory in r²SCAN", "program": "The DFT code, with our own scripts for the modes and their symmetries", "known_error": "In our tests on 8 metals, half of 23 measured Raman lines were met within 2.1%, but three were 13 to 15% off."}, "notes": ["The k-points can move a metal's low modes far: in our tests a denser mesh raised one by half in one metal, and made a large imaginary one real in another.", "The remaining notes are on the crystal's structure and ground state.", "A real form can lie above another if it is made at high pressure or temperature. DFT can also misrank two forms, as r²SCAN puts rutile above anatase, and hcp Co above bcc."], "caution": "The crystal's structure or ground state is in some doubt; see the notes after the results.", "values": {"lines_allowed_by_symmetry": 0, "strongest_line_cm-1": null, "strongest_line_percent_of_area": null, "strongest_line_efficiency_1e-9_per_cm_per_sr": 0, "total_efficiency_1e-9_per_cm_per_sr": 0, "lines": [], "optical_modes_by_where_symmetry_allows_them": {"infrared": "T1u"}}, "structure": {"cell": {"a": 3.839}, "sites": [["Ca", "1a", 0, 0, 0], ["In", "1b", 0.5, 0.5, 0.5]], "relaxed_in": "r²SCAN", "starting_structure": "a calculated one from the Materials Project"}, "ground_state": {"method": "r²SCAN", "program": "dft", "energy_above_hull_meV_per_atom": 7, "magnetic_order": "none"}, "notes_on_the_results": {"notes": ["There is no first-order Raman line. Weaker scattering by pairs of phonons isn't calculated.", "A separate calculation of its harmonic spectrum, by frozen waves, found no imaginary mode at its own wavevectors.", "The remaining notes are on the crystal's structure and ground state.", "The crystal lies 7 meV per atom above another structure of this formula, one from the Materials Project in space group I4/mmm."]}, "run_times": {"this_property": ["r²SCAN DFPT Γ-point phonons with their ground state (2 atoms, 3,456 k-points): 24 s on 16 vCPUs (Intel Xeon)."]}}